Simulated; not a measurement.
{"formula": "Ba4OCl6", "space_group": "P6_3mc", "property": "Seebeck coefficient against doping and temperature", "of": {"carriers": "electrons"}, "method": {"name": "Boltzmann equation at a constant relaxation time, on r²SCAN's bands with spin–orbit coupling and without rVV10", "program": "The DFT code and BoltzTraP2 26.3.1", "known_error": "In our only tests with gaps over 1 eV in r²SCAN, on three oxides and TiCoSb, whose gaps reach 2.2 eV, it fell short of all 14 measured coefficients, typically by a third. Our checks add no k-points between the lines that a note describes, so a value can occasionally be off by several times what they show, above all where many bands cross near an edge, as in a supercell."}, "notes": ["Each mass is that of one parabolic band with as many electrons and the same conductivity or Seebeck coefficient.", "The values without an axis are for grains of all orientations side by side.", "While one sign of carrier conducts, the coefficient depends on how the relaxation time changes with energy, and not on its length. The second set of values has scattering in proportion to the density of states, which in doped crystals missed measurements by more, nearly always falling short, and sometimes had the wrong sign.", "The highest power factor is sought among the dopings of 10¹⁷ to 10²¹ per cm³ that give the coefficient the carriers' own sign, and leave the Fermi level within 0.5 eV of the gap.", "Doping only moves the Fermi level in the static crystal's bands, which is crude at 10²¹ per cm³. Phonon drag and polarons are left out, and whether the crystal can be so doped or so heated isn't calculated.", "The remaining notes are on the crystal's structure and ground state.", "The gap of a halide in r²SCAN+rVV10 is typically 25 to 35% too narrow, by our tests."], "values": {"net_doping_per_cm3": [1e+18, 1e+19, 1e+20, 1e+21], "seebeck_coefficient_microvolt_per_K": {"300 K": [-476, -291, -166, -75], "600 K": [-658, -462, -278, -125], "900 K": [-731, -533, -338, -160]}, "seebeck_coefficient_with_scattering_by_density_of_states_microvolt_per_K": {"300 K": [-369, -177, -17, -24], "600 K": [-510, -313, -128, -32], "900 K": [-596, -398, -206, -62]}, "seebeck_coefficient_by_axis_microvolt_per_K": {"a": {"300 K": [-461, -275, -144, -56], "600 K": [-625, -428, -244, -94], "900 K": [-694, -496, -301, -123]}, "c": {"300 K": [-495, -310, -186, -85], "600 K": [-684, -487, -302, -141], "900 K": [-753, -555, -359, -176]}}, "conductivity_over_relaxation_time_1e18_per_ohm_m_s": {"300 K": [0.038, 0.36, 2.7, 15], "600 K": [0.02, 0.2, 1.9, 14], "900 K": [0.015, 0.15, 1.4, 12]}, "conductivity_over_relaxation_time_by_axis_1e18_per_ohm_m_s": {"a": {"300 K": [0.031, 0.29, 2.0, 8.0], "600 K": [0.013, 0.13, 1.2, 7.0], "900 K": [0.0083, 0.082, 0.78, 5.5]}, "c": {"300 K": [0.052, 0.51, 4.1, 30], "600 K": [0.034, 0.34, 3.3, 27], "900 K": [0.028, 0.28, 2.7, 25]}}, "fermi_level_above_the_conduction_band_bottom_eV": {"300 K": [-0.07, -0.01, 0.07, 0.18], "600 K": [-0.24, -0.12, 0.0, 0.16], "900 K": [-0.44, -0.27, -0.08, 0.12]}, "conductivity_mass_in_electron_masses": {"300 K": [0.74, 0.78, 1.1, 1.9], "600 K": [1.4, 1.4, 1.5, 2.0], "900 K": [1.9, 1.9, 2.0, 2.4]}, "seebeck_mass_in_electron_masses": {"300 K": [0.88, 0.95, 1.5, 2.6], "600 K": [1.8, 1.8, 2.0, 2.4], "900 K": [2.1, 2.1, 2.1, 2.2]}, "highest_power_factor_over_relaxation_time_1e10_W_per_m_K2_s": {"300 K": 9.3, "600 K": 22, "900 K": 30}, "doping_at_that_power_factor_per_cm3": {"300 K": 4e+20, "600 K": 7e+20, "900 K": 9e+20}, "seebeck_coefficient_at_that_power_factor_microvolt_per_K": {"300 K": -113, "600 K": -149, "900 K": -171}, "gap_of_these_bands_eV": 5.19}, "structure": {"cell": {"a": 9.968, "c": 7.487}, "sites": [["Ba", "2b", "1/3", "2/3", 0], ["Ba", "6c", 0.1955, 0.8045, 0.4349], ["O", "2b", "1/3", "2/3", 0.3333], ["Cl", "6c", 0.1448, 0.8552, 0.0325], ["Cl", "6c", 0.4716, 0.5284, 0.7199]], "relaxed_in": "r²SCAN+rVV10", "starting_structure": "a measured one from the Crystallography Open Database"}, "ground_state": {"method": "r²SCAN+rVV10", "program": "dft", "energy_above_hull_meV_per_atom": 0, "magnetic_order": "none"}, "notes_on_the_results": {"notes": ["The bands have a gap of 5.19 eV, against a gap of 5.20 eV without spin–orbit coupling. Without spin–orbit coupling the ground state has a narrower gap, of 5.07 eV, but these bands' own was kept.", "Within 0.3 eV of their bottom, the conduction bands have minima at Γ (one valley), at M (3 valleys, 0.09 eV higher), at Γ (one valley, shared by 2 bands, 0.16 eV higher) and at K (2 valleys, in one spin–orbit branch, 0.26 eV higher). Valleys with a barrier of under 15 meV between them count as one. Where the coupling parts the spins, a valley that is named for a point may lie beside it. Where two bands cross, the interpolation can make the crossing look like a valley.", "The sums count the calculated bands' states within 1.2 eV of the band edges, with BoltzTraP2's limit on the Fermi function's argument (fd._FD_XMAX) set to 60. For the second set, our script finds the mean squared velocity at each energy in bins of 0.005 meV, on up to eight randomly shifted k-meshes.", "BoltzTraP2 interpolated the bands from 99 k-points that symmetry leaves distinct, and misses further points near the edges by about 2 meV. The crystal's lattice planes lie up to 8.6 Å apart, so each k-point near a band edge was put on a line of 16 across the zone, at right angles to those planes. As a check, the sums were repeated with lines of half as many, with other random shifts. That changes the given tables of Seebeck coefficients and conductivities by 2% or less, with a coefficient's size taken as at least 86 μV/K and at most 500."]}, "run_times": {"this_property": ["r²SCAN single point, 2 runs (22 atoms): 30 s (3×3×3 k-mesh) and 33 s (80 k-points) on 4 vCPUs.", "r²SCAN single point with band energies, 2 runs (22 atoms, 3×3×3 k-mesh): 13 s (bands at 14 k-points) and 25 s (bands at 41 k-points) on 16 vCPUs (AMD EPYC).", "r²SCAN single point with band energies (22 atoms, 3×3×3 k-mesh, bands at 12 k-points): 39 s on 4 vCPUs (AMD EPYC).", "r²SCAN+SOC single point with band energies, 3 runs (22 atoms, 3×3×3 k-mesh): from 33 s (bands at 12 k-points) to 82 s (bands at 48 k-points) on 16 vCPUs (AMD EPYC), summing to 2.5 min.", "r²SCAN+SOC single point with band energies (22 atoms, 3×3×3 k-mesh, bands at 67 k-points): 5.5 min on 16 vCPUs (Intel Xeon).", "BoltzTraP2, band interpolation and Boltzmann transport, 2 runs (22 atoms, 38 bands): 27 s (99 irreducible k-points) and 27 s (65 irreducible k-points) on 4 vCPUs (AMD EPYC).", "BoltzTraP2, band interpolation and search for valleys (22 atoms, 38 bands, 38 irreducible k-points): 2 s on 4 vCPUs (AMD EPYC).", "Together these used 2.5 vCPU-hours."]}}